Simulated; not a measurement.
{"formula": "C16H12CoN8", "space_group": "P-1", "property": "dielectric response", "method": {"name": "r²SCAN+rVV10 finite displacements for the vibrations and the Born charges, by forces and Berry phases, and HSE06 perturbation theory for the electronic permittivity, at 0 K, in its magnetic order", "program": "dft", "known_error": "In our tests of this method on magnetic insulators in which HSE06 gave a value, most of them with a U, the electronic permittivity was typically 5% from the measured one (12 crystals, whose mean errors reached 10%), and the static one typically 7% (15, many measured at room temperature, whose mean errors reached 21%), but no tested crystal was molecular or hydrogen-bonded or was made of layers or chains."}, "notes": ["Perturbation theory here doesn't take r²SCAN with spin, so the electronic permittivity is HSE06's, on the same structure.", "Harmonic stretches of bonds to H lie several per cent above the real ones.", "Any group that turns in the real crystal, and would add to the static permittivity, is held here in one orientation.", "The indices and the reflectance, at normal incidence, hold well below the gap and above the vibrations, and the polarisability is by Clausius and Mossotti's relation. A single permittivity is a mean over directions, and the single index and the reflectance follow from the mean electronic permittivity. The principal indices are listed lowest first, and the birefringence is their spread.", "Tensors have x along a and y in the plane of a and b, and a Born tensor is that of the atom at its site's listed position, with a row for each direction of the field. An element's sites are numbered in the structure's order.", "The listed frequencies are harmonic, at Γ and transverse, with each degenerate set given once. Stability away from Γ wasn't calculated.", "The remaining notes are on the crystal's structure and ground state.", "Without a U, the gap in r²SCAN+rVV10 of a compound with moments on an open d shell can be several times too narrow.", "r²SCAN+rVV10 can choose the wrong magnetic order, or give one to a crystal that really has none."], "caution": "Some of these results are doubtful; see the notes after them.", "values": {"static_permittivity": 3.88, "electronic_permittivity": 3.03, "ionic_permittivity": 0.85, "refractive_index": 1.74, "principal_refractive_indices": [1.487, 1.649, 2.039], "birefringence": 0.551, "reflectance_below_the_gap": 0.073, "electronic_polarisability_Å3_per_formula_unit": 37.3, "static_permittivity_tensor": [[3.88, 0.99, 0.53], [0.99, 4.29, 0.87], [0.53, 0.87, 3.47]], "electronic_permittivity_tensor": [[3.01, 0.71, 0.11], [0.71, 3.42, 0.6], [0.11, 0.6, 2.66]], "born_charges_e": [{"site": "Co", "mean": 2.25, "tensor": [[2.15, 0.45, 0.55], [0.53, 2.39, 0.69], [0.47, 0.06, 2.21]]}, {"site": "C1", "mean": 0.05, "tensor": [[-0.03, 0.17, 0.19], [0.15, 0.17, 0.21], [0.17, 0.15, 0.01]]}, {"site": "C2", "mean": 0.7, "tensor": [[0.35, 0.78, 0.34], [0.57, 1.3, 0.59], [0.43, 0.94, 0.44]]}, {"site": "C3", "mean": -0.22, "tensor": [[0.12, -0.17, -0.26], [0.22, -0.47, -0.24], [0.07, -0.21, -0.31]]}, {"site": "C4", "mean": -0.02, "tensor": [[0.03, 0.04, -0.05], [0, -0.03, 0.07], [-0.09, 0.09, -0.05]]}, {"site": "C5", "mean": -0.01, "tensor": [[0.08, 0.02, -0.11], [0.11, -0.05, 0.02], [-0.03, 0.12, -0.06]]}, {"site": "C6", "mean": -0.23, "tensor": [[-0.25, -0.11, 0.01], [-0.38, -0.38, 0.2], [-0.38, -0.11, -0.07]]}, {"site": "C7", "mean": 1.29, "tensor": [[2.1, 1.32, -0.26], [1.76, 1.43, -0.34], [-0.22, -0.23, 0.33]]}, {"site": "C8", "mean": 1.33, "tensor": [[0.56, 0.91, 0.43], [0.76, 2.9, 0.86], [0.28, 0.45, 0.52]]}, {"site": "N1", "mean": -1.21, "tensor": [[-1.0, -0.39, -0.76], [-0.62, -1.2, -1.0], [-0.75, -0.49, -1.43]]}, {"site": "N2", "mean": -1.07, "tensor": [[-1.33, -0.73, 0.05], [-0.82, -1.27, 0.03], [0.03, 0.06, -0.62]]}, {"site": "N3", "mean": -1.11, "tensor": [[-0.84, -0.46, -0.26], [-0.37, -1.86, -0.47], [-0.11, -0.25, -0.64]]}, {"site": "N4", "mean": -1.71, "tensor": [[-1.77, -1.22, 0.09], [-1.34, -2.83, -0.39], [0.18, -0.27, -0.52]]}, {"site": "H1", "mean": 0.3, "tensor": [[0.37, 0.01, 0.2], [0.18, 0.18, 0.04], [0.19, -0.16, 0.35]]}, {"site": "H2", "mean": 0.44, "tensor": [[0.39, -0.25, -0.02], [-0.28, 0.43, 0.29], [-0.11, 0.07, 0.48]]}, {"site": "H3", "mean": 0.06, "tensor": [[-0.08, -0.11, 0.06], [-0.12, 0.11, -0.06], [0.02, -0.04, 0.14]]}, {"site": "H4", "mean": 0.1, "tensor": [[0.12, 0.04, 0.05], [0.03, 0.09, -0.09], [0.05, -0.09, 0.08]]}, {"site": "H5", "mean": 0.09, "tensor": [[-0.03, -0.07, 0], [-0.08, 0.13, 0], [0, 0.01, 0.17]]}, {"site": "H6", "mean": 0.11, "tensor": [[0.13, -0.03, 0.02], [-0.04, 0.15, -0.1], [0.04, -0.08, 0.05]]}], "infrared_active_frequencies_cm-1": [65, 85, 100, 112, 140, 156, 176, 203, 214, 223, 240, 244, 297, 380, 396, 411, 509, 518, 523, 531, 554, 598, 666, 672, 735, 825, 828, 834, 963, 971, 971, 997, 1022, 1037, 1136, 1180, 1191, 1275, 1310, 1393, 1400, 1443, 1522, 1606, 1645, 1653, 2243, 2296, 3140, 3172, 3178, 3198, 3386, 3515], "permittivity_that_each_adds": [0.02, 0.06, 0.02, 0.01, 0.02, 0.02, 0.01, 0.14, 0.03, 0.04, 0.02, 0.1, 0.06, 0.02, 0.01, 0.0, 0.01, 0.02, 0.0, 0.01, 0.01, 0.01, 0.0, 0.01, 0.0, 0.01, 0.0, 0.01, 0.01, 0.0, 0.0, 0.05, 0.01, 0.0, 0.0, 0.0, 0.0, 0.0, 0.0, 0.0, 0.01, 0.0, 0.01, 0.0, 0.0, 0.0, 0.05, 0.0, 0.0, 0.0, 0.0, 0.0, 0.0, 0.0], "other_optical_frequencies_cm-1": [59, 70, 103, 113, 145, 152, 164, 189, 199, 260, 281, 318, 336, 421, 446, 457, 504, 515, 531, 560, 593, 649, 678, 690, 748, 845, 854, 858, 960, 970, 981, 1012, 1031, 1121, 1170, 1217, 1288, 1298, 1339, 1370, 1397, 1476, 1558, 1617, 1630, 1653, 2212, 2294, 3140, 3173, 3177, 3199, 3386, 3515], "highest_polar_longitudinal_frequency_cm-1": 3516}, "structure": {"cell": {"a": 6.969, "b": 7.297, "c": 9.176, "alpha": 76.49, "beta": 69.9, "gamma": 62.5}, "sites": [["Co", "1a", 0, 0, 0], ["C", "2i", 0.0099, 0.4232, 0.4545], ["C", "2i", 0.0577, 0.1118, 0.2922], ["C", "2i", 0.1448, 0.7842, 0.6004], ["C", "2i", 0.1681, 0.6312, 0.522], ["C", "2i", 0.2083, 0.3231, 0.3407], ["C", "2i", 0.2321, 0.1719, 0.26], ["C", "2i", 0.283, 0.2707, 0.8738], ["C", "2i", 0.3217, 0.5516, 0.8991], ["N", "2i", 0.0846, 0.9493, 0.2175], ["N", "2i", 0.1943, 0.1622, 0.8906], ["N", "2i", 0.2647, 0.7139, 0.9392], ["N", "2i", 0.4034, 0.3731, 0.8464], ["H", "2i", 0.0115, 0.1257, 0.7137], ["H", "2i", 0.2477, 0.8416, 0.1907], ["H", "2i", 0.2832, 0.8279, 0.5751], ["H", "2i", 0.3277, 0.5581, 0.4378], ["H", "2i", 0.3508, 0.3603, 0.3137], ["H", "2i", 0.3901, 0.0972, 0.1747]], "relaxed_in": "r²SCAN+rVV10", "starting_structure": "a measured one from the Crystallography Open Database"}, "ground_state": {"method": "r²SCAN+rVV10", "program": "dft", "energy_above_hull_meV_per_atom": 222, "magnetic_order": "antiferromagnetic"}, "notes_on_the_results": {"notes": ["Light that passes straight through the layers has indices of 1.516 and 2.039, which differ by 0.523.", "For a field straight across the layers the static permittivity is 3.15. Of the 0.85 that the ions add to the mean permittivity, 0.14 comes from the vibration at 203 cm⁻¹ (kinetic energy 68% N and 24% Co) and 0.10 from that at 244 cm⁻¹ (42% C, 35% Co and 19% N). The polar vibrations' mean frequency, weighted by what each adds and taken over inverse squares, is 198 cm⁻¹. That leaves out those under 85 cm⁻¹, which together add only 0.02.", "The lowest optical vibration's kinetic energy is 46% N and 46% C, and the highest one's 92% H.", "Where the gap without exact exchange is narrow or closed, as it is here, HSE06's electronic permittivity can be far off.", "The structure's symmetry forbids piezoelectricity.", "For comparison, the crystal was relaxed again and calculated wholly in PBEsol, with a U of 3.32 eV on Co, without dispersion forces. Its volume there is 10.1% larger. Its gap on the k-mesh is then 1.90 eV. That gives a mean electronic permittivity of 3.09 and a static one of 4.05, with the lowest vibration at 26 cm⁻¹. That relaxation, and any run in PBEsol with phonons or Berry phases, count in this record's times, but not in its values.", "The remaining notes are on the crystal's structure and ground state.", "Its volume ends 6% smaller than in the measured structure from which it began. The calculation leaves out thermal and zero-point expansion."]}, "run_times": {"this_property": ["r²SCAN+rVV10 finite-difference Γ-point phonons with their ground state (74 atoms, 40 k-points, spin-polarised): 84 min on 16 vCPUs (AMD EPYC).", "r²SCAN+rVV10 single point with Berry-phase polarisation, 112 runs (74 atoms, 72 k-points, spin-polarised): 44 s to 5.5 min each on 16 vCPUs, summing to 4.3 h.", "HSE06 single point (74 atoms, 12 k-points, spin-polarised): 73 s on 16 vCPUs (AMD EPYC).", "HSE06 DFPT permittivity and Born charges with their ground state (74 atoms, 12 k-points, further k-points of its own for the field's response, spin-polarised): 18 min on 32 vCPUs (Intel Xeon).", "PBEsol+U single point, 2 runs (74 atoms, 18 k-points, spin-polarised): 16 to 19 s each on 16 vCPUs.", "PBEsol+U search for the lowest filling of the orbitals (74 atoms, 6 k-points, spin-polarised, light settings): 14 s on 16 vCPUs (AMD EPYC).", "PBEsol+U relaxation, 3 runs (74 atoms, spin-polarised): from 18 s (12 k-points, 2 steps) to 67 s (18 k-points, 13 steps) on 16 vCPUs (AMD EPYC), summing to 2.1 min.", "PBEsol+U single point with band energies, 2 runs (74 atoms, 60 k-points, spin-polarised): 69 s (bands at 70 k-points) and 77 s (bands at 82 k-points) on 16 vCPUs (AMD EPYC).", "PBEsol+U DFPT Γ-point phonons, permittivity and Born charges with their ground state (74 atoms, 24 k-points, 128-point k-mesh for the field's response in a reduced basis, spin-polarised): 5.1 h on 32 vCPUs (Intel Xeon).", "Together these used 266 vCPU-hours."]}}